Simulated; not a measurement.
{"formula": "TaNb2C2", "space_group": "R-3m", "property": "optical response and colour of a metal", "method": {"name": "r²SCAN", "program": "dft", "known_error": "In our tests on 21 metals, its reflectance near 633 nm missed the measured one by 4 percentage points in the median, but by 19 to 28 in copper, TiN and AuAl₂, and in an earlier test by 38 in VN."}, "notes": ["The spectrum is that of independent particles, without local fields or spin–orbit coupling. The free electrons' damping isn't calculated, but taken as 0.1 eV. The transitions between bands are smeared by 0.1 eV, and their lifetimes, which would smooth peaks and dips, are left out.", "A reflectance is a flat surface's at normal incidence, and the colour is that of its mirror reflection in daylight. They and ε are means over polarisations. The film is free-standing and has that mean ε, and the sunlight is AM1.5G. The sphere is far smaller than the wavelength, and a value for a range is a mean over photon energy.", "The lowest plasmon is taken as the first energy at which ε₁ rises through zero with an ε₂ under 2, or under 5 if that zero is sharp. The strongest peak of energy loss can lie far higher. Over 8 eV ε₁ often grazes zero, so the plasmon can be many eV wide, and another zero could have counted. Its energy hasn't been tested against measurement."], "structure": {"cell": {"a": 3.152, "c": 22.476}, "sites": [["Ta", "3a", 0, 0, 0], ["Nb", "6c", 0, 0, 0.2216], ["C", "6c", 0, 0, 0.3914]], "relaxed_in": "r²SCAN", "starting_structure": "a calculated one from the Alexandria database"}, "values": {"unscreened_plasma_energy_of_free_electrons_eV": 5.07, "least_unscreened_plasma_energy_over_polarisations_eV": 4.57, "polarisation_of_plasmon_and_onset": "along c", "lowest_plasmon_eV": 11.57, "interband_onset_eV": null, "reflectance_percent": {"450 nm": 49, "550 nm": 54, "633 nm": 55, "650 nm": 55}, "permittivity_at_633_nm": {"ε1": -0.14, "ε2": 21}, "interband_ε2": {"0.5 eV": 57, "0.75 eV": 41, "1 eV": 33, "1.25 eV": 29, "1.5 eV": 27, "2 eV": 20, "3 eV": 14, "5 eV": 11}, "plasmonic_quality_−ε1/ε2_at_633_nm": 0.01, "colour_CIELAB": {"L*": 78, "a*": -1, "b*": 4, "C*": 4}, "sunlight_absorbed_by_an_opaque_piece_percent": 41, "daylight_through_a_10_nm_film_percent": 23, "width_of_hyperbolic_range_eV": 0.0, "absorption_of_a_small_sphere_in_water_um2_per_um3": {"400 to 700 nm": 14, "700 to 1350 nm": 5.0}, "mean_interband_ε2_from_800_to_2500_nm": 36}, "ground_state": {"method": "r²SCAN", "program": "dft", "energy_above_hull_meV_per_atom": 30, "magnetic_order": "none"}, "notes_on_the_results": {"notes": ["The free electrons' plasma energy is 5.07 eV (4.6 across c and 5.9 along c). The plasmon is given for light polarised along c, where the crystal conducts best. That polarisation's ε₁ first rises through zero at 1.38 eV, but with an ε₂ of 26 that is too damped to count as a plasmon. The lowest zero that is sharp, or has little loss, is the plasmon at 11.57 eV.", "For light polarised along c, the ε₂ of the transitions between bands is already over 1 at 0.3 eV, the lowest energy that is looked at, so no onset is given. A clear window, in which it stays under 1 just above the plasmon, is looked for only where the plasmon lies under 5 eV.", "At 633 nm, by axis, ε is 1.4 + 20i across c and −3.3 + 22i along c. Depending on the polarisation, it reflects 53% across c and 58% along c, a contrast of 5 points.", "The absorption of a small sphere of it in water has no strong, clear peak between 0.5 and 5 eV, but rises to 42 μm² per μm³ by 5 eV. The sphere's plasmon needs ε₁ near −3.5 and a small ε₂.", "From 1.85 eV to 2.59 eV, ε₁ is negative for one polarisation and positive for another, and that is the widest of several such stretches. But to count as hyperbolic it has to be larger in size than ε₂ in both, and no such range is 0.05 eV wide. Within that stretch it comes nearest at 2.16 eV, where ε is 2.5 + 20i across c and −2.5 + 20i along c."]}, "run_times": {"this_property": ["r²SCAN single point with independent-particle optics (5 atoms, 968 k-points, 37 empty bands): 2.6 min on 4 vCPUs (AMD EPYC)."]}}